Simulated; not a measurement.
{"formula": "Ba2VS4", "space_group": "P2_1/m", "property": "lattice thermal conductivity", "of": {"temperature_K": 300}, "method": {"name": "harmonic phonons by finite displacements in r²SCAN+rVV10", "program": "The DFT code for the forces and phonopy 4.13 for the interpolation, with our own scripts for the force constants and sums"}, "notes": ["Its magnetic state has less symmetry than its space group, as has any distortion that comes with it, which can split modes, and where it makes two kinds of one named point, the softer is listed.", "Wavevectors q are in the reciprocal axes of the conventional cell.", "The remaining notes are on the crystal's structure and ground state.", "r²SCAN+rVV10 can choose the wrong magnetic order, or give one to a crystal that really has none."], "caution": "Some of these results are doubtful; see the notes after them.", "structure": {"cell": {"a": 6.695, "b": 6.661, "c": 8.994, "beta": 109.62}, "sites": [["Ba", "2e", 0.194, 0.25, 0.4167], ["Ba", "2e", 0.2929, 0.25, 0.9631], ["V", "2e", 0.704, 0.25, 0.7858], ["S", "2e", 0.858, 0.25, 0.0465], ["S", "2e", 0.9176, 0.25, 0.6438], ["S", "4f", 0.4866, 0.5044, 0.7211]], "relaxed_in": "r²SCAN+rVV10", "starting_structure": "a calculated one from the Alexandria database"}, "values": {"conductivity_W_per_m_K": null}, "ground_state": {"method": "r²SCAN+rVV10", "program": "dft", "energy_above_hull_meV_per_atom": 17, "magnetic_order": "ferromagnetic", "kind_of_order_is_decided_in_this_method": false}, "notes_on_the_results": {"notes": ["No conductivity was calculated, since the Boltzmann equation needs every phonon to be real.", "Harmonic force constants are symmetric, but those from this crystal's frozen waves depart from that by up to 4.5 eV/Å², where under 0.01 is usual. So the waves' forces are unsound, perhaps because the electrons didn't keep one state as the atoms moved, and they don't show whether the crystal would distort. None of the spectrum's numbers counts as a value.", "With so small a gap the electrons are smeared by 0.15 eV, as a metal's are, which can put some of them across it.", "There are imaginary modes at 6 of the 8 wavevectors that were calculated. The lowest calculated mode is 616i cm⁻¹ at q = (1/2, 1/2, 1/2). It has 65% of its kinetic energy on S and 28% on V. S moves furthest.", "In a magnet with a gap, an imaginary mode of over half the spectrum's highest frequency may mean that the electrons' calculated state is itself unstable, or nearly so, to another order of charges or orbitals. Its size may then be far off, and it needn't show that the real crystal distorts.", "The remaining notes are on the crystal's structure and ground state.", "The magnetic order is undecided, since an order that lay near or below parallel spins in rougher runs has no final run on this structure.", "A distortion to a lower symmetry strains the crystal by up to 0.3% and shifts atoms by up to 0.02 Å, which is averaged out in the structure that is given.", "Calculated moments can open a gap as narrow as this crystal's in one that is really a metal, as r²SCAN's do in TaSe₂, though a real gap may also be wider."], "on_the_method": {"known_error": "This calculation's forces are unsound, so the errors that the method had in our tests don't apply to it."}}, "run_times": {"this_property": ["r²SCAN+rVV10 single point, 190 runs (spin-polarised): from 36 s (14 atoms, 128 k-points) to 4.9 min (28 atoms, 64 k-points) on 16 vCPUs (AMD EPYC), summing to 8.9 h.", "phonopy, phonon spectrum and thermal properties from given force constants (14 atoms): 2 s on 4 vCPUs (AMD EPYC).", "phonopy, phonon density of states from given force constants (14 atoms): 2 s on 4 vCPUs (AMD EPYC).", "Together these used 143 vCPU-hours."]}}